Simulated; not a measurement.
{"formula": "BaZnP2O7", "space_group": "P-1", "property": "Raman spectrum", "method": {"name": "harmonic modes at Γ, from force constants, Born charges and Raman tensors by perturbation theory in r²SCAN, with Placzek's formula for a powder's areas at 532 nm and 300 K, off resonance", "program": "The DFT code, with our own scripts for the modes, their symmetries and their areas", "known_error": "In our tests on 40 insulators, half of 110 measured Raman lines were met within 1.4%, and nine in ten within 7%; the line of largest area was the one that is measured strongest in 8 of 10 crystals (whose spectra we took from memory), and no efficiency was set against a measured one."}, "notes": ["Strongest means of largest area. Widths aren't calculated, and a narrow line may stand taller.", "Only a few kinds of bond are examined in naming a mode's motion, so it may also stretch others.", "The remaining notes are on the crystal's structure and ground state.", "The gap in r²SCAN is typically 20 to 30% too narrow, by our tests."], "caution": "Some of these results are doubtful; see the notes after them.", "values": {"lines_allowed_by_symmetry": 33, "strongest_line_cm-1": 1045, "strongest_line_percent_of_area": 15, "strongest_line_efficiency_1e-9_per_cm_per_sr": 29, "total_efficiency_1e-9_per_cm_per_sr": 190, "lines": [{"frequency_cm-1": 55, "symmetry": "Ag", "area_percent_of_strongest": 27, "kinetic_energy_and_motion": "Ba 42%, Zn 26%, O 23%"}, {"frequency_cm-1": 75, "symmetry": "Ag", "area_percent_of_strongest": 7, "kinetic_energy_and_motion": "Ba 66%, O 15%"}, {"frequency_cm-1": 97, "symmetry": "Ag", "area_percent_of_strongest": 3, "kinetic_energy_and_motion": "Ba 50%, O 31%, Zn 16%"}, {"frequency_cm-1": 104, "symmetry": "Ag", "area_percent_of_strongest": 6, "kinetic_energy_and_motion": "Ba 55%, Zn 25%, O 15%"}, {"frequency_cm-1": 114, "symmetry": "Ag", "area_percent_of_strongest": 6, "kinetic_energy_and_motion": "Ba 48%, O 28%"}, {"frequency_cm-1": 126, "symmetry": "Ag", "area_percent_of_strongest": 14, "kinetic_energy_and_motion": "O 43%, Zn 28%, P 15%"}, {"frequency_cm-1": 128, "symmetry": "Ag", "area_percent_of_strongest": 13, "kinetic_energy_and_motion": "O 58%, Zn 22%"}, {"frequency_cm-1": 144, "symmetry": "Ag", "area_percent_of_strongest": 24, "kinetic_energy_and_motion": "O 61%, P 24%"}, {"frequency_cm-1": 159, "symmetry": "Ag", "area_percent_of_strongest": 7, "kinetic_energy_and_motion": "O 80%"}, {"frequency_cm-1": 172, "symmetry": "Ag", "area_percent_of_strongest": 6, "kinetic_energy_and_motion": "O 53%, Zn 24%, P 20%"}, {"frequency_cm-1": 184, "symmetry": "Ag", "area_percent_of_strongest": 5, "kinetic_energy_and_motion": "O 61%, Zn 29%"}, {"frequency_cm-1": 205, "symmetry": "Ag", "area_percent_of_strongest": 25, "kinetic_energy_and_motion": "O 69%, Zn 21%"}, {"frequency_cm-1": 222, "symmetry": "Ag", "area_percent_of_strongest": 31, "kinetic_energy_and_motion": "O 74%"}, {"frequency_cm-1": 274, "symmetry": "Ag", "area_percent_of_strongest": 7, "kinetic_energy_and_motion": "O 68%, Zn 22%; bends P₂O₇ groups"}, {"frequency_cm-1": 300, "symmetry": "Ag", "area_percent_of_strongest": 6, "kinetic_energy_and_motion": "O 70%, Zn 24%; bends P₂O₇ groups"}, {"frequency_cm-1": 332, "symmetry": "Ag", "area_percent_of_strongest": 30, "kinetic_energy_and_motion": "O 91%; bends P₂O₇ groups"}, {"frequency_cm-1": 342, "symmetry": "Ag", "area_percent_of_strongest": 23, "kinetic_energy_and_motion": "O 90%; bends P₂O₇ groups"}, {"frequency_cm-1": 379, "symmetry": "Ag", "area_percent_of_strongest": 67, "kinetic_energy_and_motion": "O 79%, P 21%; bends P₂O₇ groups"}, {"frequency_cm-1": 462, "symmetry": "Ag", "area_percent_of_strongest": 3, "kinetic_energy_and_motion": "O 91%; bends P₂O₇ groups"}, {"frequency_cm-1": 482, "symmetry": "Ag", "area_percent_of_strongest": 23, "kinetic_energy_and_motion": "O 85%; bends P₂O₇ groups"}, {"frequency_cm-1": 500, "symmetry": "Ag", "area_percent_of_strongest": 14, "kinetic_energy_and_motion": "O 78%, P 21%; bends P₂O₇ groups"}, {"frequency_cm-1": 532, "symmetry": "Ag", "area_percent_of_strongest": 9, "kinetic_energy_and_motion": "O 74%, P 25%; bends P₂O₇ groups"}, {"frequency_cm-1": 562, "symmetry": "Ag", "area_percent_of_strongest": 7, "kinetic_energy_and_motion": "O 65%, P 32%; bends P₂O₇ groups"}, {"frequency_cm-1": 586, "symmetry": "Ag", "area_percent_of_strongest": 8, "kinetic_energy_and_motion": "O 73%, P 24%; bends P₂O₇ groups"}, {"frequency_cm-1": 617, "symmetry": "Ag", "area_percent_of_strongest": 12, "kinetic_energy_and_motion": "O 85%; bends P₂O₇ groups"}, {"frequency_cm-1": 770, "symmetry": "Ag", "area_percent_of_strongest": 79, "kinetic_energy_and_motion": "O 58%, P 42%; stretches P–O symmetrically"}, {"frequency_cm-1": 914, "symmetry": "Ag", "area_percent_of_strongest": 7, "kinetic_energy_and_motion": "O 77%, P 23%; stretches P–O antisymmetrically"}, {"frequency_cm-1": 978, "symmetry": "Ag", "area_percent_of_strongest": 2, "kinetic_energy_and_motion": "O 92%; stretches P–O"}, {"frequency_cm-1": 1014, "symmetry": "Ag", "area_percent_of_strongest": 4, "kinetic_energy_and_motion": "O 64%, P 36%; stretches P–O antisymmetrically"}, {"frequency_cm-1": 1045, "symmetry": "Ag", "area_percent_of_strongest": 100, "kinetic_energy_and_motion": "O 74%, P 26%; stretches P–O"}, {"frequency_cm-1": 1063, "symmetry": "Ag", "area_percent_of_strongest": 33, "kinetic_energy_and_motion": "O 59%, P 41%; stretches P–O antisymmetrically"}, {"frequency_cm-1": 1136, "symmetry": "Ag", "area_percent_of_strongest": 12, "kinetic_energy_and_motion": "O 58%, P 42%; stretches P–O antisymmetrically"}, {"frequency_cm-1": 1220, "symmetry": "Ag", "area_percent_of_strongest": 43, "kinetic_energy_and_motion": "O 57%, P 43%; stretches P–O antisymmetrically"}], "optical_modes_by_where_symmetry_allows_them": {"Raman": "33Ag", "infrared": "30Au"}, "mean_electronic_permittivity": 2.84}, "structure": {"cell": {"a": 5.311, "b": 7.357, "c": 7.595, "alpha": 102.57, "beta": 92.5, "gamma": 94.11}, "sites": [["Ba", "2i", 0.2018, 0.2765, 0.4317], ["Zn", "2i", 0.2007, 0.1119, 0.8946], ["P", "2i", 0.2972, 0.7689, 0.2855], ["P", "2i", 0.2949, 0.6887, 0.8998], ["O", "2i", 0.0677, 0.8857, 0.2974], ["O", "2i", 0.1112, 0.8447, 0.9061], ["O", "2i", 0.2153, 0.5218, 0.7534], ["O", "2i", 0.2702, 0.6275, 0.0901], ["O", "2i", 0.2951, 0.6521, 0.426], ["O", "2i", 0.4315, 0.2311, 0.1031], ["O", "2i", 0.4559, 0.1087, 0.7033]], "relaxed_in": "r²SCAN", "starting_structure": "a measured one from the Crystallography Open Database"}, "ground_state": {"method": "r²SCAN", "program": "dft", "energy_above_hull_meV_per_atom": 0, "magnetic_order": "none"}, "notes_on_the_results": {"notes": ["The line at 770 cm⁻¹ is 79% as strong as the strongest, so the calculation's error could make them change places.", "In the vibration at 1045 cm⁻¹, with the largest move of an atom taken as 0.1 Å, the first-order changes of length include −0.06 to +0.14 Å for P–O (1.49 to 1.61 Å long, and changing most at 1.54), −0.06 to −0.02 Å for Zn–O (1.96 to 2.28 Å long, and changing most at 2.00) and −0.04 to 0.00 Å for Ba–O (2.70 to 3.19 Å long, and changing most at 2.86).", "For the three strongest lines, the sites with at least 15% of the kinetic energy are: O1 (31%), O2 (18%) and P1 (17%) in the Ag line at 1045 cm⁻¹; O4 (27%), P2 (21%) and P1 (21%) in the Ag line at 770 cm⁻¹; O3 (23%), O1 (21%), P2 (16%) and O6 (15%) in the Ag line at 379 cm⁻¹. An element's sites are numbered in the structure's order.", "A separate calculation of its harmonic spectrum, by frozen waves, found no imaginary mode at its own wavevectors."]}, "run_times": {"this_property": ["r²SCAN DFPT Γ-point phonons, permittivity and Born charges with their ground state (22 atoms, 36 k-points, further k-points of its own for the field's response): 50 s on 16 vCPUs (AMD EPYC).", "r²SCAN DFPT Raman tensors and χ⁽²⁾ with their ground state (22 atoms, 18 k-points, 45-point k-mesh for the density and further k-points of its own for the field's response): 1.9 min on 16 vCPUs (AMD EPYC).", "Together these used 44 vCPU-minutes."]}}